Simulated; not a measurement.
{"material": "amorphous Al₆₉Li₃₁ oxide", "family": "silicate glasses and oxynitrides", "design": {"base": "Al", "second": "Li", "second_percent": 31, "third": null, "third_percent": 0, "fourth": null, "fourth_percent": 0, "nitrogen": 0}, "nominal_atomic_percent": {"Al": 31.51, "Li": 14.16, "O": 54.34}, "method": "One cell of this glass, which learned potentials quenched from the melt and DFT then relaxed. One cell's values scatter about the glass's. Springs kept the hot anions from pairing. So fast a quench leaves more disorder than a real glass has, and the composition may really crystallise or unmix. VASP then calculated the cells in r²SCAN+rVV10 at one k-point, without spin. A cell counts as relaxed if no force is over 0.15 eV/Å. A learned potential proposes how the ions follow a strain or a field, and directions in which it slides are pinned. That can leave one cell's modulus a fifth too high. The moduli are Voigt's averages, an upper bound. Neighbours are counted within 1.32 times the cation's usual distance to its three nearest anions, and their means are over the cations. The mean bond length averages each kind of bond's median. The formation energy is from the elements' crystals and molecules, whose runs had their own cutoff and k-meshes, with no correction. The electrons' responses are plain r²SCAN's. The spectrum is of independent electrons on a finer mesh, with the empty bands raised by HSE06's shift. Tauc's line is fitted where α is 30,000 to 200,000 per cm, and no gap is given where it ends well below the cells' lowest transitions. The index is at 633 nm, from ε∞ in a finite field, with that spectrum's dispersion.", "check_against_measurements": {"summary": "Against measurements on dense films and bulk glasses of oxides and oxynitrides, this method's mean error, and its root-mean-square error in a change, were: density 1% low and 5% (45 cases); Young's modulus 18% low and 21% (29 cases); index 1% high and 3% (34 cases); dielectric constant κ 3% low and 37% (76 cases); Tauc gap 13% low and 23% (31 cases, and 1 with no value). Over amorphous materials of all sorts, they were 1% high and 2% for 50 bond lengths, and 1% high and 13% for 53 coordination numbers. No formation energy or thermal conductivity was compared.", "properties": {"density": {"bar": "met", "least_change_taken_as_resolved": "12%"}, "Young's modulus": {"bar": "missed, with an error in a change of 21% (23% among films), against a bar of 11% and 64% for predicting no change", "least_change_taken_as_resolved": "26%"}, "refractive index": {"bar": "missed, with an error in a change of 4.1% among films, against a bar of 3.5% and 19% for predicting no change", "least_change_taken_as_resolved": "7%"}, "dielectric constant κ": {"bar": "missed, with an error in a change of 37% (45% among films), against a bar of 15% and 90% for predicting no change", "least_change_taken_as_resolved": "57%"}, "Tauc gap": {"bar": "missed, with an error in a change of 23%, against a bar of 9% and 39% for predicting no change", "least_change_taken_as_resolved": "26%"}, "mean bond length": {"bar": "missed, with an error in a change of 2.7% among films, against a bar of 2% and 22% for predicting no change", "least_change_taken_as_resolved": "4%"}, "mean coordination number": {"bar": "missed, with an error in a change of 13% (15% among films), against a bar of 10% and 69% for predicting no change", "least_change_taken_as_resolved": "17%"}}}, "atoms_in_the_cell": {"Al": 31, "Li": 15, "O": 54}, "density_g_per_cm3": 2.741, "youngs_modulus_gpa": 111.013, "mean_coordination": 4.217, "mean_bond_length_angstrom": 1.843, "formation_energy_ev_per_atom": -3.014, "static_dielectric_constant": 8.548, "refractive_index": 1.63, "tauc_gap_ev": 5.638, "bulk_modulus_gpa": 69.089, "shear_modulus_gpa": 45.047, "electronic_dielectric_constant": 2.618, "hse06_gap_between_levels_at_gamma_ev": 5.6, "failures": [], "structure_from_the_learned_potential": {"cubic_cell_side_angstrom": 10.293, "positions_angstrom": {"Al": [[0.887, 3.903, 4.524], [1.316, 5.158, 1.514], [7.026, 0.283, 9.431], [4.229, 1.16, 4.71], [9.927, 7.956, 9.813], [6.3, 2.273, 6.102], [0.404, 2.694, 7.183], [2.443, 2.499, 2.536], [8.782, 0.104, 7.016], [4.982, 8.75, 9.266], [1.127, 0.206, 8.505], [3.967, 1.082, 7.831], [9.241, 5.829, 3.705], [2.39, 2.842, 9.74], [2.106, 9.811, 3.093], [8.649, 5.364, 8.306], [7.082, 8.576, 1.38], [2.919, 9.095, 6.033], [4.781, 7.123, 5.444], [0.991, 4.999, 8.526], [6.228, 6.077, 10.077], [9.988, 7.856, 2.169], [8.222, 3.336, 3.081], [2.612, 7.924, 0.811], [5.502, 3.3, 9.109], [6.183, 5.99, 2.94], [1.861, 6.381, 5.747], [10.205, 8.19, 4.965], [7.753, 2.161, 0.776], [7.127, 0.87, 3.361], [6.44, 4.88, 6.383]], "Li": [[3.433, 6.326, 3.137], [7.468, 8.464, 4.294], [1.6, 7.78, 8.057], [4.145, 6.334, 8.188], [3.98, 4.838, 1.142], [7.236, 7.692, 7.696], [10.257, 1.297, 0.889], [6.071, 9.838, 6.762], [3.028, 0.57, 0.741], [10.285, 1.08, 4.145], [3.995, 4.249, 4.447], [3.119, 4.285, 6.889], [5.085, 3.132, 2.479], [8.732, 2.678, 5.409], [8.692, 5.049, 1.064]], "O": [[3.134, 9.25, 1.825], [1.818, 3.322, 8.019], [9.087, 9.335, 5.664], [2.125, 6.002, 7.565], [8.99, 3.203, 1.414], [6.733, 2.269, 2.265], [2.583, 0.051, 7.427], [7.7, 9.53, 8.119], [8.596, 1.7, 3.815], [0.216, 6.373, 4.991], [4.845, 5.626, 6.374], [6.108, 9.42, 0.2], [10.159, 1.1, 7.663], [1.39, 8.231, 6.157], [6.103, 7.083, 4.322], [1.482, 3.935, 2.814], [3.336, 8.215, 9.537], [7.713, 5.122, 2.858], [5.8, 7.257, 8.849], [4.773, 4.988, 2.876], [3.168, 7.178, 4.768], [10.027, 6.377, 8.949], [0.307, 9.014, 8.661], [2.687, 6.272, 1.456], [10.184, 6.006, 2.101], [5.035, 4.795, 9.905], [6.754, 3.674, 5.085], [7.727, 1.441, 6.612], [5.959, 0.892, 4.678], [8.709, 8.083, 0.822], [8.888, 7.565, 3.6], [1.395, 4.405, 10.194], [4.587, 8.579, 6.443], [8.447, 0.654, 0.241], [2.253, 4.679, 5.269], [3.74, 2.441, 3.693], [3.967, 2.43, 8.924], [6.576, 2.086, 9.762], [4.477, 1.822, 6.333], [1.617, 1.206, 9.86], [7.148, 9.548, 2.793], [3.247, 2.787, 1.046], [0.861, 8.104, 0.794], [5.222, 0.024, 8.416], [0.573, 2.456, 5.473], [0.696, 8.821, 3.42], [6.15, 3.529, 7.507], [7.689, 5.955, 6.984], [6.25, 6.942, 1.387], [3.043, 10.146, 4.598], [9.459, 4.153, 4.208], [7.718, 5.242, 9.764], [9.795, 4.132, 7.761], [1.427, 1.079, 2.616]]}}, "structure_relaxed_by_dft": {"cubic_cell_side_angstrom": 10.302, "positions_angstrom": {"Al": [[0.89, 3.915, 4.529], [1.315, 5.164, 1.521], [7.03, 0.288, 9.442], [4.227, 1.161, 4.713], [9.932, 7.963, 9.832], [6.295, 2.274, 6.105], [0.409, 2.694, 7.188], [2.443, 2.501, 2.539], [8.783, 0.097, 7.028], [4.992, 8.762, 9.276], [1.117, 0.201, 8.513], [3.967, 1.074, 7.844], [9.247, 5.835, 3.71], [2.388, 2.837, 9.752], [2.109, 9.816, 3.103], [8.662, 5.359, 8.32], [7.086, 8.582, 1.385], [2.913, 9.111, 6.049], [4.781, 7.136, 5.439], [0.998, 4.996, 8.542], [6.227, 6.079, 10.084], [10.0, 7.867, 2.179], [8.247, 3.344, 3.067], [2.614, 7.937, 0.811], [5.496, 3.3, 9.118], [6.194, 5.993, 2.939], [1.863, 6.381, 5.756], [10.211, 8.188, 4.971], [7.779, 2.179, 0.756], [7.135, 0.885, 3.35], [6.443, 4.882, 6.393]], "Li": [[3.454, 6.357, 3.121], [7.475, 8.485, 4.306], [1.576, 7.779, 8.057], [4.142, 6.35, 8.195], [3.97, 4.834, 1.136], [7.257, 7.694, 7.695], [10.278, 1.255, 0.9], [6.087, 9.863, 6.764], [3.052, 0.573, 0.736], [10.301, 1.091, 4.152], [3.989, 4.269, 4.45], [3.143, 4.28, 6.905], [5.092, 3.132, 2.478], [8.723, 2.698, 5.414], [8.708, 5.072, 1.062]], "O": [[3.141, 9.257, 1.836], [1.819, 3.323, 8.033], [9.091, 9.328, 5.683], [2.122, 6.005, 7.575], [9.018, 3.218, 1.402], [6.757, 2.29, 2.25], [2.576, 0.052, 7.439], [7.711, 9.534, 8.141], [8.605, 1.71, 3.81], [0.212, 6.37, 5.004], [4.851, 5.638, 6.375], [6.119, 9.427, 0.201], [10.165, 1.097, 7.657], [1.391, 8.232, 6.16], [6.105, 7.09, 4.316], [1.492, 3.943, 2.819], [3.345, 8.227, 9.547], [7.723, 5.128, 2.857], [5.811, 7.268, 8.861], [4.782, 4.995, 2.87], [3.166, 7.17, 4.766], [10.036, 6.374, 8.975], [0.298, 9.019, 8.673], [2.684, 6.283, 1.448], [10.201, 6.019, 2.114], [5.03, 4.802, 9.905], [6.773, 3.678, 5.1], [7.703, 1.416, 6.624], [5.958, 0.923, 4.657], [8.716, 8.093, 0.834], [8.899, 7.573, 3.608], [1.408, 4.405, 10.211], [4.583, 8.594, 6.438], [8.461, 0.66, 0.235], [2.253, 4.677, 5.289], [3.736, 2.446, 3.699], [3.966, 2.422, 8.936], [6.585, 2.093, 9.764], [4.484, 1.801, 6.343], [1.61, 1.2, 9.869], [7.151, 9.567, 2.792], [3.248, 2.779, 1.045], [0.861, 8.116, 0.8], [5.231, 0.026, 8.429], [0.576, 2.464, 5.475], [0.699, 8.826, 3.431], [6.131, 3.527, 7.51], [7.701, 5.948, 6.995], [6.263, 6.945, 1.384], [3.039, 10.158, 4.608], [9.475, 4.156, 4.197], [7.715, 5.236, 9.771], [9.807, 4.129, 7.777], [1.431, 1.078, 2.625]]}}, "run_times": ["melt and quench on the learned potential PET-MAD-S 1.6 (with VASP's single points, to correct its pressure), 6 runs (100 to 101 atoms): 3,190 to 6,547 s each on 4 vCPUs (AMD EPYC, Intel Xeon).", "r²SCAN+rVV10 relaxation in VASP, 6 runs (100 to 101 atoms): 152 to 332 s each on 16 vCPUs (AMD EPYC, Intel Xeon).", "r²SCAN response to a field in VASP, 4 runs (100 to 101 atoms): 584 to 834 s each on 16 vCPUs (AMD EPYC, Intel Xeon).", "r²SCAN+rVV10 force constants in VASP, 4 runs (100 to 101 atoms): 343 to 790 s each on 16 vCPUs (AMD EPYC, Intel Xeon).", "r²SCAN+rVV10 elastic constants in VASP, 6 runs (100 to 101 atoms): 437 to 972 s each on 16 vCPUs (AMD EPYC, Intel Xeon).", "HSE06 levels in VASP, 4 runs (100 to 101 atoms): 89 to 107 s each on 16 vCPUs (AMD EPYC, Intel Xeon).", "r²SCAN optical spectrum in VASP, 4 runs (100 to 101 atoms): 271 to 508 s each on 16 vCPUs (AMD EPYC, Intel Xeon)."]}